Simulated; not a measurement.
{"formula": "ZnSnSb2", "space_group": "I-42d", "property": "point defect", "of": {"defect": "Sb on Sn's site"}, "method": {"name": "r²SCAN+rVV10 supercell at one k-point, searched from several starting structures in PBEsol, corrected for its size, and set against HSE06's band edges", "program": "VASP 6.6.1, with our DFT code for the band edges and the permittivity, and pydefect 0.10.1 for the correction", "known_error": "This sort of defect wasn't checked systematically, but donors' levels deeper than 0.1 eV were 0.4 eV from measured ones on average, and anion vacancies' 0.6 eV; formation energies were 0.5 eV off for Schottky and Frenkel pairs, nearly all in halides, and a like calculation of neutral oxygen vacancies was 0.8 eV off."}, "notes": ["Charges from +1 to −1 were calculated, in a supercell of 48 atoms whose images lie 11.8 Å apart. There, at one mean-value k-point, away from Γ, VASP relaxed eight defect structures with PBEsol, and then, with r²SCAN+rVV10, the best at each charge that the defect held. A relaxation stops, often at its first step in the second functional, once it is predicted to gain under 4 meV more in the first or 8 meV in the second, and that gain is counted. One that runs out of steps may have up to 50 meV left. The size correction (after Kumagai and Oba) uses a static permittivity of 15.2 to 15.4 by axis, from our DFT code's perturbation theory with r²SCAN. That functional gives this crystal a direct gap of only 0.26 eV, so the permittivity is a rough one, from a coarse k-mesh that avoids the points of high symmetry.", "Only the nearest neighbours are listed, so longer bonds may be left out.", "The remaining notes are on the crystal's structure and ground state.", "With spin–orbit coupling a gap in r²SCAN+rVV10 is usually too narrow, so it needn't be nearer the real one than the gap without."], "caution": "Some of these results are doubtful; see the notes after them.", "structure": {"cell": {"a": 6.277, "c": 12.607}, "sites": [["Zn", "4a", 0, 0, 0], ["Sn", "4b", 0, 0, 0.5], ["Sb", "8d", 0.2234, 0.25, 0.125]], "relaxed_in": "r²SCAN+rVV10", "starting_structure": "a calculated one from the Materials Project"}, "values": {"host_band_gap_eV": 0.57, "stable_charges": [1, 0], "transition_levels": [{"charges": "+1/0", "above_valence_band_eV": 0.38, "below_conduction_band_eV": 0.19}], "formation_energy_with_fermi_level_at_valence_band_top_eV": {"+1": 0.42, "0": 0.81}, "formation_energy_with_fermi_level_in_mid_gap_eV": 0.71, "growth_for_these_energies": {"favours_the_defect": "most", "chemical_potentials_from_elements_at_0_K_eV": {"Sb": 0.0, "Sn": -0.16}, "in_equilibrium_with": ["elemental Sb", "solid ZnSb₂ (structure by analogy)"]}, "opposite_growth": {"chemical_potentials_from_elements_at_0_K_eV": {"Sb": -0.17, "Sn": 0.0}, "in_equilibrium_with": ["elemental Sn", "elemental Zn"], "adds_to_formation_energy_eV": 0.33}, "unpaired_electrons": {"+1": 0, "0": 1}, "capture_of_a_carrier": {"charge_before": 0, "captures": "hole", "zero_phonon_line_eV": 0.38, "relaxation_energy_eV": 0.06, "mean_phonon_energy_meV": null, "huang_rhys_factor": null, "classical_barrier_to_nonradiative_capture_eV": null, "emission_peak_if_radiative_eV": 0.33, "emission_width_at_300_K_eV": 0.13}}, "ground_state": {"method": "r²SCAN+rVV10", "program": "our DFT code", "energy_above_hull_meV_per_atom": 0, "magnetic_order": "none"}, "notes_on_the_results": {"notes": ["Aligned by the mean electrostatic potential, HSE06's valence-band top lies 0.15 eV below r²SCAN+rVV10's, and its conduction-band bottom 0.19 eV above r²SCAN+rVV10's, whose gap is 0.24 eV with the supercell's settings. Spin–orbit coupling is left out, and may narrow that gap by up to a few tenths of an eV. Unless it is said below, a deep level stays put while those edges move, so its depth changes by that edge's shift.", "No negative state was found to be stable in the gap (though the crossing (0/−1) lies only 0.48 eV inside the conduction band).", "At a charge of +1, it has 4 Sb at 2.85 Å, where Sn had 4 Sb at 2.82 Å. At a charge of 0, with one unpaired electron and 64% of the atoms' spin on five Sb, it has 4 Sb at 2.89 Å, where Sn had 4 Sb at 2.82 Å.", "At a charge of 0 the defect can capture a hole from the valence-band top, which frees 0.38 eV. The atoms then move, by 1.5 amu^½ Å in mass-weighted distance, and give 0.06 eV to phonons, so the emission peaks at 0.33 eV. They relax too little within the cell for the phonons' energy to be told from noise, but by a classical estimate the band is 0.13 eV wide at half its height at 300 K. As it came, that energy is 18 meV, for a Huang–Rhys factor of 3.1, which is only for information. The two states' parabolas cross 0.49 eV up, which is the classical barrier to capture without light. Any error in HSE06's gap passes into these energies. With so little relaxation the barrier can't be told from noise either. In our tests in GaN, this method's emission peaks were 0.15 to 0.9 eV too low.", "At a charge of −1 the extra electrons spread widely from each of the search's usual starting structures that settled in PBEsol, whose conduction band lies too low. So four distorted starting structures were relaxed again at a k-point where that band lies 0.44 eV higher. The lowest structure that kept those electrons localised wasn't the best at that charge back at the usual k-point. A DX centre isn't ruled out.", "These numbers aren't settled, and are only for information. With the Fermi level at the valence-band top, the formation energy came out at 1.86 eV at a charge of −1.", "The remaining notes are on the crystal's structure and ground state.", "In r²SCAN+rVV10, a gap as narrow as this crystal's is often half the real one, or less."]}, "run_times": {"this_property": ["Our DFT code, r²SCAN single point, 2 runs (8 atoms): 7 s (36 k-points) and 10 s (147 k-points) on 4 vCPUs (AMD EPYC).", "Our DFT code, r²SCAN single point with band energies, 5 runs (8 atoms): from 10 s (75 k-points, bands at 4 k-points) to 23 s (5×5×5 k-mesh, bands at 61 k-points) on 4 vCPUs (AMD EPYC), summing to 68 s.", "Our DFT code, HSE06 single point with band energies, 2 runs (8 atoms, 75 k-points, bands at 3 k-points): 73 s to 1.9 min each on 16 vCPUs (AMD EPYC).", "Our DFT code, r²SCAN DFPT permittivity and Born charges with their ground state (8 atoms, 32 k-points): 4.1 min on 4 vCPUs (AMD EPYC).", "Our DFT code, r²SCAN DFPT Γ-point phonons with their ground state (8 atoms, 32 k-points): 21 min on 4 vCPUs (AMD EPYC).", "pydefect, finite-size charge corrections, 11 runs: 2 s each on 4 vCPUs (Intel Xeon), summing to 22 s.", "Its runs, timed or not, include those on the perfect crystal, and any on an element, but not those behind its hull of competing phases."]}}